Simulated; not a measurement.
{"formula": "HfCoNiAl", "space_group": "F-43m", "property": "optical response and colour of a metal", "method": {"name": "r²SCAN", "program": "dft", "known_error": "In our tests on 21 metals, its reflectance near 633 nm missed the measured one by 4 percentage points in the median, but by 19 to 28 in copper, TiN and AuAl₂, and in an earlier test by 38 in VN."}, "notes": ["The spectrum is that of independent particles, without local fields or spin–orbit coupling. The free electrons' damping isn't calculated, but taken as 0.1 eV. The transitions between bands are smeared by 0.1 eV, and their lifetimes, which would smooth peaks and dips, are left out.", "A reflectance is a flat surface's at normal incidence, and the colour is that of its mirror reflection in daylight. They and ε are means over polarisations. The film is free-standing and has that mean ε, and the sunlight is AM1.5G. The sphere is far smaller than the wavelength, and a value for a range is a mean over photon energy. The dip is the lowest clear local minimum from 390 to 750 nm, and its place is only rough.", "These are the figures of the magnetic order that is given, and can change much with that order. The plasma energy and colour can be far off if the moments are false.", "The lowest plasmon is taken as the first energy at which ε₁ rises through zero with an ε₂ under 2, or under 5 if that zero is sharp. The strongest peak of energy loss can lie far higher. Over 8 eV ε₁ often grazes zero, so the plasmon can be many eV wide, and another zero could have counted. Its energy hasn't been tested against measurement.", "The remaining notes are on the crystal's structure and ground state.", "r²SCAN puts the magnetic metals Cr, Fe and Co too low in energy beside many of their compounds, so one that has been made can seem unstable, most of all where that element is among its competing phases.", "r²SCAN can give a metal moments that are too large, or that the real one lacks, and can choose the wrong order."], "structure": {"cell": {"a": 6.059}, "sites": [["Hf", "4a", 0, 0, 0], ["Co", "4c", 0.25, 0.25, 0.25], ["Ni", "4d", 0.75, 0.75, 0.75], ["Al", "4b", 0.5, 0.5, 0.5]], "relaxed_in": "r²SCAN", "starting_structure": "a calculated one from the Open Quantum Materials Database"}, "values": {"unscreened_plasma_energy_of_free_electrons_eV": 3.49, "lowest_plasmon_eV": 16.63, "interband_onset_eV": null, "reflectance_percent": {"450 nm": 36, "550 nm": 55, "633 nm": 56, "650 nm": 56}, "permittivity_at_633_nm": {"ε1": 9.4, "ε2": 30}, "dip_in_reflectance": {"wavelength_nm": 420, "reflectance_percent": 33}, "interband_ε2": {"0.5 eV": 8.7, "0.75 eV": 12, "1 eV": 15, "1.25 eV": 16, "1.5 eV": 16, "2 eV": 29, "3 eV": 8.7, "5 eV": 14}, "colour_CIELAB": {"L*": 78, "a*": -5, "b*": 17, "C*": 18}, "sunlight_absorbed_by_an_opaque_piece_percent": 52, "daylight_through_a_10_nm_film_percent": 21, "absorption_of_a_small_sphere_in_water_um2_per_um3": {"400 to 700 nm": 14, "700 to 1350 nm": 3.7}, "mean_interband_ε2_from_800_to_2500_nm": 14}, "ground_state": {"method": "r²SCAN", "program": "dft", "energy_above_hull_meV_per_atom": 3, "magnetic_order": "ferromagnetic"}, "notes_on_the_results": {"notes": ["The mean ε₁ first rises through zero at 0.64 eV, but with an ε₂ of 14 that is too damped to count as a plasmon. The lowest zero that is sharp, or has little loss, is the plasmon at 16.63 eV.", "Up to 8 eV, the mean ε₂ of the transitions between bands has local peaks of 30 at 2.0 eV and 20 at 4.2 eV. It is already over 1 at 0.3 eV, the lowest energy that is looked at, so no onset is given. A clear window, in which it stays under 1 just above the plasmon, is looked for only where the plasmon lies under 5 eV.", "Between 0.5 and 5 eV, a small sphere of it in water absorbs with its most prominent peak at 2.64 eV, where its cross-section for each volume is 24 μm² per μm³ and ε is 0.76 + 10i. By 5 eV that cross-section has risen further, to 36. The sphere's plasmon needs ε₁ near −3.5 and a small ε₂."]}, "run_times": {"this_property": ["r²SCAN single point with independent-particle optics (4 atoms, 16×16×16 k-mesh, 67 bands, k·p interpolation between the k-points, spin-polarised): 93 s on 4 vCPUs (AMD EPYC)."]}}